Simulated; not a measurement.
{"formula": "Rb2CaF4", "space_group": "I4/mmm", "property": "band gap", "method": {"name": "HSE06, without phonons or spin–orbit coupling, but for the values that name the coupling", "program": "dft"}, "notes": ["Coordinates of k are in the reciprocal axes of the conventional cell."], "structure": {"cell": {"a": 4.418, "c": 14.05}, "sites": [["Rb", "4e", 0, 0, 0.3528], ["Ca", "2a", 0, 0, 0], ["F", "4c", 0, 0.5, 0], ["F", "4e", 0, 0, 0.1595]], "relaxed_in": "r²SCAN", "starting_structure": "a calculated one, made by putting other elements into a structure from the Materials Project or the Crystallography Open Database and relaxing it with the learned potential PET-OMat"}, "values": {"band_gap_eV": 8.06, "gap_type": "indirect, but nearly direct", "valence_top_at": "zone-boundary point k = (0.5, 0.5, 0)", "conduction_bottom_at": "Γ", "least_direct_gap_eV": 8.08, "least_direct_gap_at": "Γ", "band_gap_with_spin_orbit_eV": 8.05}, "ground_state": {"method": "r²SCAN", "program": "dft", "energy_above_hull_meV_per_atom": 6, "band_gap_eV": 6.8, "magnetic_order": "none"}, "notes_on_the_results": {"notes": ["The gap with spin–orbit coupling is HSE06's, less the 0.01 eV that the coupling takes from the gap in r²SCAN on this structure."], "on_the_method": {"known_error": "In our tests on 19 halides to which it gave over 6 eV, HSE06 was 2 eV narrower than the measured gap on average."}}, "run_times": {"this_property": ["HSE06 single point with band energies (7 atoms, 75 k-points, bands at 4 k-points): 9 s on 16 vCPUs (Intel Xeon 6975P-C).", "r²SCAN+SOC single point with band energies (7 atoms, 75 k-points, with a search for the band edges over many further k-points): 8 s on 16 vCPUs (Intel Xeon).", "Together these used 4.5 vCPU-minutes.", "Of these, the runs added for a study of the band edges with spin–orbit coupling (methods run: r²SCAN+SOC) used 2.1 vCPU-minutes.", "A calculation may also rest on runs that weren't added for it."]}}